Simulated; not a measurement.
{"formula": "MgAg6Ga5", "space_group": "C2/m", "property": "orbital make-up of the electronic states", "method": {"name": "r²SCAN, with Löwdin's projections of the states", "program": "our DFT code", "known_error": "In our tests on 61 crystals, our DFT code and VASP agreed within 0.05 eV on a centre and 1 point on a share nine times in ten, but another choice of orbitals often changes a share by 10 to 60% of itself, and typically moves a centre by 0.1 eV, or by 0.3 for an early metal's d and 0.7 for a metal's p."}, "notes": ["Our DFT code projects the states on free atoms' orbitals, made orthogonal by Löwdin's method, and our own script averages over energy, so counts and shares are approximate.", "A shell's centre is the mean energy of the middle 80% of its filled states, over all its element's atoms, and its marks are the means around their 10% and 90% points. Its count includes its share of the bonds, so a formally empty shell has one too.", "Energies are from the Fermi level, and states are counted down to −12 eV, or −17 for Ga 4s and Ga 4p. A shell may have gaps between its marks, so its centre is a mean and needn't be a level. Weight in a distant band can pull a mark far out, and the centre too.", "Densities of states are of both spins, and are converged to about 5%, except beside narrow peaks and in dips. Those at the Fermi level are averaged over about 0.1 eV, so beside a steep edge they take in its tail.", "The rest of the states lies in shells that aren't named, such as most elements' outer s, or in no orbital, as between the atoms. Most metals' empty p shells aren't projected on, so their neighbours' counts and shares take in part of that weight."], "values": {"filled_shells": {"Ag 4d": {"electrons_per_atom": 9.8, "centre_eV": -5.36, "lower_mark_eV": -6.5, "upper_mark_eV": -4.1}, "Ga 4s": {"electrons_per_atom": 1.3, "centre_eV": -6.12, "lower_mark_eV": -9.7, "upper_mark_eV": -1.3}, "Ga 4p": {"electrons_per_atom": 2.4, "centre_eV": -3.81, "lower_mark_eV": -8.1, "upper_mark_eV": -0.7}}, "states_at_the_fermi_level_per_eV_per_atom": 0.33, "mean_states_per_eV_per_atom_in_ranges_from_the_fermi_level": {"−1.5 to 0 eV": 0.31, "−0.3 to 0 eV": 0.32, "0 to 0.3 eV": 0.32, "0 to 1.5 eV": 0.31}, "shares_at_the_fermi_level_percent": {"Ga 4p": 49, "Ga 4s": 17, "Ag 4d": 9, "the rest": 25}, "states_at_the_fermi_level_per_eV_per_atom_of_its_element": {"Ag 4d": 0.061, "Ga 4s": 0.13, "Ga 4p": 0.38}}, "structure": {"cell": {"a": 9.278, "b": 8.794, "c": 5.144, "beta": 101.73}, "sites": [["Mg", "2a", 0, 0, 0], ["Ag", "4i", 0.2478, 0, 0.7401], ["Ag", "8j", 0.25, 0.168, 0.2462], ["Ga", "2d", 0, 0.5, 0.5], ["Ga", "4g", 0, 0.3384, 0], ["Ga", "4h", 0, 0.1734, 0.5]], "relaxed_in": "r²SCAN", "starting_structure": "a calculated one from the Alexandria database"}, "ground_state": {"method": "r²SCAN", "program": "our DFT code", "energy_above_hull_meV_per_atom": 55, "magnetic_order": "none"}, "notes_on_the_results": {"notes": ["Within 1.5 eV of the Fermi level the density of states, per eV and atom and averaged over about 0.1 eV, is highest (0.35) at −0.05 eV. Within 1.5 eV of the Fermi level it is lowest (0.26) at −0.45 eV."]}, "run_times": {"this_property": ["Our DFT code, r²SCAN single point with density of states (12 atoms, 252 k-points, 1,573-point k-mesh for the density of states): 51 s on 16 vCPUs (AMD EPYC)."]}}